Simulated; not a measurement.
{"formula": "NiS2O6F2", "space_group": "P-3", "property": "effective masses", "method": {"name": "r²SCAN+U+rVV10 without spin–orbit coupling or phonons, as the bare bands' conductivity masses, averaged over each edge's carriers at 300 K", "program": "The DFT code and BoltzTraP2 26.3.1"}, "notes": ["A carrier's mass is the harmonic mean over directions.", "The distance to the next band is the least at one k-point, among the states within 0.1 eV of the edge.", "A density-of-states mass is that of one band with both spins which would hold as many carriers.", "The moments are held in their order, which a real crystal may have lost at 300 K. Another order, even of nearly the same energy, can halve or double a heavy mass.", "Values are capped at 50 mₑ. A heavier mass is only rough, and the interpolation's noise can make it far too light.", "These masses can depend strongly on the U, and with the same U two codes differed by a quarter in one of our tests. Real carriers in such a crystal may hop as small polarons, which are left out.", "Coordinates of k are in the reciprocal axes of the conventional cell.", "The remaining notes are on the crystal's structure and ground state.", "In our tests on oxides of divalent Mn or Ni, the gap in r²SCAN with a U was mostly too narrow, by up to 1.8 eV.", "r²SCAN+U+rVV10 can choose the wrong magnetic order, or give one to a crystal that really has none."], "caution": "Some of these results are doubtful; see the notes after them.", "structure": {"cell": {"a": 4.89, "c": 6.679}, "sites": [["Ni", "1a", 0, 0, 0], ["S", "2d", "1/3", "2/3", 0.2304], ["O", "6g", 0.0622, 0.3645, 0.1803], ["F", "2d", "1/3", "2/3", 0.4634]], "relaxed_in": "r²SCAN+U+rVV10 (U = 2.4 eV on Ni)", "starting_structure": "a calculated one from the Alexandria database"}, "values": {"electron_mass_mₑ": "over 50", "electron_masses_by_direction_mₑ": {"in the ab plane": "over 50", "along c": "over 50"}, "electron_density_of_states_mass_mₑ": 28, "effective_density_of_conduction_states_at_300_K_per_cm3": 3.7e+21, "conduction_bottom_at": "near k = (0.33, −0.25, 0.38)", "distance_to_the_next_conduction_band_of_its_spin_eV": 0.0, "distance_to_the_conduction_bottom_of_the_other_spin_eV": 1.58, "hole_mass_mₑ": 3.0, "hole_masses_by_direction_mₑ": {"in the ab plane": 2.0, "along c": "over 50"}, "hole_density_of_states_mass_mₑ": 8.1, "effective_density_of_valence_states_at_300_K_per_cm3": 5.7e+20, "valence_top_at": "M", "distance_to_the_next_valence_band_of_its_spin_eV": 0.15, "distance_to_the_valence_top_of_the_other_spin_eV": 0.33}, "ground_state": {"method": "r²SCAN+U+rVV10", "program": "dft", "energy_above_hull_meV_per_atom": 0, "magnetic_order": "ferromagnetic", "kind_of_order_is_decided_in_this_method": false}, "notes_on_the_results": {"notes": ["Electrons, whose edge lies at a point near k = (0.33, −0.25, 0.38): 81 mₑ in the ab plane and 56 along c, with a harmonic mean of 70. Their density-of-states mass, that of one band with both spins which would hold as many carriers as all their valleys do, is 28.0 mₑ. At the edge's own wavevector, the next band of its spin lies 0.05 eV higher. Among the states within 0.1 eV of the edge, that vertical distance falls to zero. The other spin's edge lies about 1.58 eV higher.", "Holes, whose edge lies at M: 2.01 mₑ in the ab plane and 480 along c, with a harmonic mean of 3.00. Their density-of-states mass, that of one band with both spins which would hold as many carriers as all their valleys do, is 8.05 mₑ. At the edge's own wavevector, the next band of its spin lies 0.69 eV lower. Among the states within 0.1 eV of the edge, that vertical distance falls to about 0.15 eV. The other spin's edge lies about 0.33 eV lower.", "The remaining notes are on the crystal's structure and ground state.", "The magnetic order is undecided, since the lowest states are too close to rank with confidence."], "on_the_method": {"known_error": "We have no test on magnets or on bands as narrow as its electrons' and holes', whose masses depend strongly on the functional and the U, and whose real carriers often hop as small polarons."}}, "run_times": {"this_property": ["r²SCAN+U+rVV10 single point with band energies, 7 runs (11 atoms, 288 k-points, spin-polarised): from 7 s (bands at 6 k-points) to 19 s (bands at 320 k-points) on 16 vCPUs (AMD EPYC), summing to 89 s.", "BoltzTraP2, band interpolation and Boltzmann transport (11 atoms, 6 bands, 590 irreducible k-points): 42 s on 4 vCPUs (AMD EPYC).", "Together these used 27 vCPU-minutes."]}}